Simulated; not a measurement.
{"formula": "Ba5P4", "space_group": "Cmce", "property": "phonon spectrum", "method": {"name": "harmonic phonons by finite displacements in r²SCAN+rVV10", "program": "Our DFT code for the forces and phonopy 4.13 for the interpolation, with our own scripts for the force constants and sums", "known_error": "In our tests of r²SCAN, 11 of 136 crystals with a measured structure had an imaginary mode, and in 7 crystals whose lowest mode was at 20i to 73i cm⁻¹, VASP's lay within 9 cm⁻¹ of it."}, "notes": ["The force constants are from frozen waves at 6 distinct wavevectors, on a superlattice that is at least 16 Å across.", "The LO–TO splitting is from Born charges and ε∞ found by perturbation theory in our DFT code with r²SCAN.", "The zone's boundary is listed only where a wave doubles the cell.", "The dispersion's lines are in the reciprocal axes of the conventional cell, and run from Γ up to the wave that doubles the primitive cell. A point with * is interpolated, which is least sure for the lowest branches, and can make a real mode imaginary. At ζ = 0 the longitudinal modes have their shift for that direction.", "A negative frequency is an imaginary one.", "Wavevectors q are in the reciprocal axes of the conventional cell.", "The remaining notes are on the crystal's structure and ground state.", "The gap in r²SCAN+rVV10 is typically 20 to 30% too narrow, by our tests."], "caution": "Some of these results are doubtful; see the notes after them.", "structure": {"cell": {"a": 16.526, "b": 8.346, "c": 8.429}, "sites": [["Ba", "4a", 0, 0, 0], ["Ba", "16g", 0.1471, 0.1686, 0.3359], ["P", "8d", 0.1975, 0, 0], ["P", "8f", 0, 0.0977, 0.5961]], "relaxed_in": "r²SCAN+rVV10", "starting_structure": "a calculated one from the Materials Project"}, "values": {"has_imaginary_modes": null, "highest_frequency_cm-1": 366, "optical_frequencies_at_gamma_cm-1": [29, 35, 46, 46, 57, 62, 63, 65, 68, 70, 72, 72, 73, 80, 87, 89, 89, 90, 91, 94, 94, 98, 102, 104, 117, 118, 120, 120, 120, 155, 159, 159, 160, 168, 168, 168, 171, 176, 180, 186, 188, 194, 195, 201, 202, 207, 210, 226, 235, 365, 366], "frequencies_at_zone_boundary_cm-1": {"q = (1, 0, 0)": [-6, 38, 39, 39, 40, 44, 51, 52, 61, 65, 68, 68, 68, 72, 75, 78, 80, 81, 82, 82, 86, 90, 92, 97, 98, 99, 106, 114, 116, 120, 121, 123, 156, 157, 159, 164, 168, 168, 174, 174, 176, 176, 183, 191, 193, 197, 203, 207, 218, 224, 236, 249, 366, 366], "q = (0, 0, 1/2)": [26, 26, 40, 40, 48, 48, 50, 50, 55, 55, 67, 67, 70, 70, 79, 79, 83, 83, 86, 86, 90, 90, 96, 96, 96, 96, 114, 114, 116, 116, 130, 130, 154, 154, 163, 163, 165, 165, 172, 172, 177, 177, 186, 186, 202, 202, 209, 209, 221, 221, 233, 233, 365, 365], "q = (1/2, 1/2, 0)": [32, 32, 43, 43, 50, 50, 52, 52, 57, 57, 69, 69, 74, 74, 75, 75, 80, 80, 82, 82, 90, 90, 93, 93, 99, 99, 111, 111, 113, 113, 129, 129, 154, 154, 164, 164, 168, 168, 174, 174, 177, 177, 180, 180, 193, 193, 214, 214, 221, 221, 239, 239, 365, 365], "q = (1, 0, 1/2)": [37, 37, 45, 45, 47, 47, 57, 57, 59, 59, 62, 62, 72, 72, 81, 81, 83, 83, 86, 86, 91, 91, 98, 98, 99, 99, 102, 102, 109, 109, 127, 127, 153, 153, 164, 164, 166, 166, 173, 173, 177, 177, 181, 181, 190, 190, 221, 221, 228, 228, 229, 229, 365, 365], "q = (1/2, 1/2, 1/2)": [42, 42, 49, 49, 49, 49, 56, 56, 57, 57, 69, 69, 71, 71, 75, 75, 78, 78, 84, 84, 86, 86, 91, 91, 101, 101, 105, 105, 121, 121, 132, 132, 146, 146, 166, 166, 169, 169, 172, 172, 179, 179, 187, 187, 190, 190, 208, 208, 229, 229, 231, 231, 364, 364]}, "dispersion_cm-1": {"(ζ, 0, 0)": {"ζ = 0": [0, 0, 0, 29, 35, 46, 46, 57, 63, 65, 65, 68, 70, 72, 72, 73, 80, 87, 89, 89, 90, 91, 94, 94, 98, 102, 104, 117, 118, 120, 120, 120, 155, 159, 160, 168, 168, 168, 171, 176, 180, 186, 188, 194, 195, 198, 201, 202, 207, 226, 235, 250, 365, 366], "ζ = 1/2*": [12, 21, 36, 36, 39, 42, 51, 53, 57, 59, 65, 68, 71, 73, 75, 76, 80, 81, 83, 86, 91, 93, 94, 96, 100, 101, 109, 110, 115, 120, 121, 122, 155, 158, 160, 167, 168, 168, 172, 176, 178, 183, 184, 190, 194, 195, 202, 207, 213, 225, 236, 250, 366, 366], "ζ = 1": [-6, 38, 39, 39, 40, 44, 51, 52, 61, 65, 68, 68, 68, 72, 75, 78, 80, 81, 82, 82, 86, 90, 92, 97, 98, 99, 106, 114, 116, 120, 121, 123, 156, 157, 159, 164, 168, 168, 174, 174, 176, 176, 183, 191, 193, 197, 203, 207, 218, 224, 236, 249, 366, 366]}, "(0, ζ, 0)": {"ζ = 0": [0, 0, 0, 29, 37, 46, 46, 57, 62, 63, 66, 68, 70, 72, 72, 73, 80, 87, 89, 89, 91, 93, 94, 96, 98, 102, 104, 117, 118, 120, 120, 128, 155, 159, 160, 165, 168, 168, 168, 171, 176, 180, 186, 194, 195, 201, 202, 207, 210, 225, 235, 246, 365, 366], "ζ = 1/2*": [29, 32, 41, 42, 45, 52, 53, 54, 63, 64, 65, 68, 71, 71, 75, 77, 79, 83, 83, 86, 87, 90, 91, 93, 96, 101, 107, 108, 116, 119, 128, 130, 153, 154, 163, 164, 168, 170, 173, 175, 175, 176, 180, 182, 189, 197, 214, 214, 215, 229, 233, 242, 365, 365], "ζ = 1": [-6, 38, 39, 39, 40, 44, 51, 52, 61, 65, 68, 68, 68, 72, 75, 78, 80, 81, 82, 82, 86, 90, 92, 97, 98, 99, 106, 114, 116, 120, 121, 123, 156, 157, 159, 164, 168, 168, 174, 174, 176, 176, 183, 191, 193, 197, 203, 207, 218, 224, 236, 249, 366, 366]}, "(0, 0, ζ)": {"ζ = 0": [0, 0, 0, 32, 35, 46, 46, 57, 62, 63, 65, 68, 70, 72, 73, 74, 80, 87, 89, 90, 91, 94, 94, 94, 98, 102, 104, 117, 118, 120, 120, 130, 155, 159, 159, 161, 168, 168, 171, 176, 180, 186, 188, 188, 195, 201, 202, 207, 210, 226, 235, 237, 365, 366], "ζ = 1/4*": [16, 22, 31, 38, 41, 45, 47, 55, 55, 60, 63, 67, 68, 74, 75, 78, 80, 86, 89, 89, 90, 93, 93, 94, 101, 104, 107, 111, 117, 120, 124, 131, 152, 160, 160, 163, 165, 167, 168, 176, 177, 184, 187, 187, 198, 201, 202, 211, 212, 228, 231, 236, 365, 365], "ζ = 1/2": [26, 26, 40, 40, 48, 48, 50, 50, 55, 55, 67, 67, 70, 70, 79, 79, 83, 83, 86, 86, 90, 90, 96, 96, 96, 96, 114, 114, 116, 116, 130, 130, 154, 154, 163, 163, 165, 165, 172, 172, 177, 177, 186, 186, 202, 202, 209, 209, 221, 221, 233, 233, 365, 365]}}, "density_of_states": {"bin_width_cm-1": 20, "percent_of_modes": [0, 4, 13, 14, 15, 9, 4, 4, 15, 7, 4, 6, 1, 0, 0, 0, 0, 0, 4], "percent_imaginary": "<0.1"}, "mean_frequency_cm-1": null, "zero_point_energy_meV_per_atom": null, "vibrational_entropy_J_per_K_mol_atoms": null, "isochoric_heat_capacity_J_per_K_mol_atoms": null}, "ground_state": {"method": "r²SCAN+rVV10", "program": "our DFT code", "energy_above_hull_meV_per_atom": 0, "magnetic_order": "none"}, "notes_on_the_results": {"notes": ["It isn't settled whether any mode is imaginary. The lowest calculated mode is 6i cm⁻¹ at the zone-boundary point q = (1, 0, 0). That mode's stiffness is within the calculation's noise of zero. It has 87% of its kinetic energy on Ba and 13% on P.", "The optical frequencies at Γ are without the shift of the longitudinal modes, which takes none above the highest.", "The sums over the modes don't count as values, since they need every mode to be real, which is in doubt. With every imaginary mode taken as a real one of the same size, the sums over the zone give a mean frequency of 129 cm⁻¹, a zero-point energy of 24.1 meV per atom, and at 298 K an entropy of 41.4 and a heat capacity of 23.9 J/(K·mol of atoms). The lowest gap in the spectrum runs from 133 to 146 cm⁻¹."]}, "run_times": {"this_property": ["Our DFT code, r²SCAN+rVV10 single point (18 atoms, 48 k-points): 37 s on 4 vCPUs (AMD EPYC).", "Our DFT code, r²SCAN+rVV10 single point, 72 runs: from 13 s (18 atoms, 48 k-points) to 45 s (36 atoms, 24 k-points) on 16 vCPUs, summing to 34 min.", "Our DFT code, r²SCAN DFPT permittivity and Born charges with their ground state (18 atoms, 48 k-points, further k-points of its own for the field's response): 50 s on 16 vCPUs (AMD EPYC).", "phonopy, phonon spectrum and thermal properties from given force constants (18 atoms): 4 s on 4 vCPUs (AMD EPYC).", "phonopy, phonon density of states from given force constants (18 atoms): 2 s on 4 vCPUs (AMD EPYC).", "phonopy, phonon dispersion from given force constants (18 atoms): 2 s on 4 vCPUs (AMD EPYC).", "Together these used 9.4 vCPU-hours."]}}